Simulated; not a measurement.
{"formula": "PtCuAuZn", "space_group": "Pmmm", "property": "Mössbauer parameters", "of": {"nucleus": "197Au"}, "method": {"name": "r²SCAN", "program": "dft", "known_error": "Those of linear gold(I) were 11 to 38% too small, and those of square-planar gold(III) up to 1.9 mm/s off, most of all where the measured one is near zero."}, "notes": ["Spin–orbit coupling is left out, which can move the gradients at and beside Pt and Au. In our tests it moved some heavy elements' by next to nothing, and Bi's in Bi₂Se₃ by over half."], "values": {"sites": {"Au": {"isomer_shift_mm_per_s": null, "quadrupole_splitting_mm_per_s": 2.27, "Vzz_1e21_V_per_m2": 20.6, "asymmetry": 0.49, "Vzz_axis": "along a"}}}, "structure": {"cell": {"a": 3.643, "b": 3.916, "c": 4.018}, "sites": [["Pt", "1a", 0, 0, 0], ["Cu", "1d", 0.5, 0, 0.5], ["Au", "1g", 0, 0.5, 0.5], ["Zn", "1f", 0.5, 0.5, 0]], "relaxed_in": "r²SCAN", "starting_structure": "a calculated one from the Open Quantum Materials Database"}, "ground_state": {"method": "r²SCAN", "program": "dft", "energy_above_hull_meV_per_atom": 21, "magnetic_order": "none"}, "notes_on_the_results": {"notes": ["The parameters are for atoms at rest. Velocities are for the γ ray of 77.3 keV. The splitting has the sign of eQVzz, for the ground level's tabulated quadrupole moment Q of +547 mb (Stone, IAEA, INDC(NDS)-0833, 2021).", "At Au the isomer shift comes out as +1.81 mm/s.", "By Löwdin's projections in the DFT code, Au's d orbitals hold 9.73 electrons, and dxy + dx²−y² − (dxz + dyz)/2 − dz² is −0.03, with z along the axis of Vzz. These counts move charge from anions to cations, so they compare only between sites with like neighbours, and to about 0.03 electron. A positive imbalance makes Vzz more positive, but uneven p orbitals, which aren't counted, often outweigh it.", "The isomer shift is against a source in Pt, from the density at the nucleus by a straight line that is fitted to the measured shifts of 12 sites. It misses those by nearly a fifth of their range, so the shift isn't given as a value."]}, "run_times": {"this_property": ["r²SCAN single point with electric field gradients (4 atoms, 17,556 k-points): 33 s on 16 vCPUs (Intel Xeon).", "r²SCAN single point with electric field gradients on a coarser k-mesh as a check (4 atoms, 6,720 k-points): 64 s on 4 vCPUs (Intel Xeon).", "r²SCAN single point (4 atoms, 3,640 k-points): 41 s on 4 vCPUs (AMD EPYC).", "Together these used 16 vCPU-minutes."]}}